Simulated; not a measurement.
{"pair": "Na–Se", "atomic_numbers": [11, 34], "series": ["Short-range repulsion between Na and another atom", "Short-range repulsion between Se and another atom"], "about": "The energy of two neutral atoms as they're pushed together, over that of the separate atoms in the same method. It sets how an ion scatters and slows in plasma etching, sputtering and implantation. Each value is that of the lowest electronic state found with the nuclei at rest. A real collision can be too fast to stay in that state, and can eject electrons, and in a solid the neighbours change the last few eV.", "method": "All-electron calculations in PySCF, spin-unrestricted, with scalar relativity (spin-free X2C), Gaussian nuclei, density fitting and no spin–orbit coupling. The basis is Dyall's uncontracted all-electron triple-zeta one, to which we added even-tempered diffuse functions, and d and f functions in its gaps. It has no counterpoise correction. Of the functionals, r²SCAN is the main one, and only ωB97M-V has a term for dispersion.", "search": "At each distance r²SCAN searched the spins and the numbers of filled σ, π, δ and φ orbitals, in the like double-zeta basis, with real orbitals and the symmetry C2v. It moved one electron at a time, tried the neighbouring distances' configurations and orbitals, and tried opposite spins on the two atoms. The other methods ranked up to twelve of its configurations within 2 eV of its lowest, in that basis. Its own lowest few and each of theirs were then run in the triple-zeta basis, where each method gives its lowest. They all start from r²SCAN's orbitals, so they can miss a state that it puts higher or lacks, as where Hartree–Fock would part the two spins further, or slide into another of the same symmetry. No solution's stability was tested, so one may be a saddle point, and too high. For each free atom, up to eight within 2 eV were run in every method. A d-block atom was also run from every high-spin filling of its s and d orbitals, and of their hybrids. Under about 100 eV, Hartree–Fock then made a like search of its own for the pair, and gives the lower of its two results. MP2 and CCSD(T) weren't run on that search's states.", "correlated_methods": "CCSD(T) is unrestricted MP2 in the triple-zeta basis, plus the difference between CCSD(T) and MP2 in the double-zeta one, without its highest empty orbitals. For the pair it's the lowest over the configurations that are lowest in r²SCAN, ωB97M-V or MP2. A run with an amplitude over 0.6 has broken down, and isn't counted, for the pair or for an atom. CCSD(T) also needs the same Hartree–Fock determinant in both bases. So under 100 eV it isn't given where a jump in the difference between their MP2 correlation energies suggests otherwise, as at about 0.2% of points. MP2 and CCSD(T) correlate the outer 33 of the 45 electrons, and are given only at distances where a gap still lies between those and the rest. In MP2 tests of four heavy pairs that freeze shallow shells, that raised the repulsion by up to 4% at 20 to 110 eV, and by up to 16% at a few eV.", "formulas": "ZBL, Kr–C and Molière aren't calculations of this pair. They're the general screened Coulomb formulas that simulators of sputtering and implantation use, with the last two on Firsov's screening length, as in SDTrimSP's manual (Mutzke et al., report IPP 2019-02).", "numerical_checks": "A sample of 89 pairs was searched again, about twice as widely. Atoms with open d shells are the hardest to search, and there is one such atom in 39 of those pairs, and two in 14. Of the sample's 1845 distances, the second search was over 0.05 eV lower at 5 (at worst by 0.08 eV, for Mg–La at 2.2 Å, or 4% of its energy of 2.11 eV), and the first at 4 (at worst by 0.12 eV, for Br–Zr at 2 Å, or 7.1% of its energy of -1.67 eV). At 24 test geometries of 12 pairs, a much finer grid, exact integrals on the same density, and dropping fewer nearly dependent functions each moved r²SCAN's repulsion by at most 0.004 eV, and at most 0.7%.", "lab_check": "This sort of pair hasn't been checked against measurements, which we have only for pairs of noble gases. Pairs of noble gases missed our check against 26 curves of 14 pairs, which were fitted to the scattering of fast beams between 1954 and 1974, and mostly come from one review (Leonas, Sov. Phys. Usp. 15, 266 (1973)). At the middles of those curves, from 0.4 to 78 eV, r²SCAN's closest approach is off by a mean 5.4% (the mark was 5%, the signed mean is +3.7% and the worst 13%), CCSD(T)'s by 5.4% and the ZBL formula's by 9.7%. In its changes between pairs, of a mean 0.61 Å, r²SCAN is off by 21% (the mark was a third), with the right sign in 219 of the 222 over 0.1 Å.", "free_atoms_in_r²SCAN": {"Na": {"spin": 1, "highest_filled_level_eV": -3.11}, "Se": {"spin": 2, "highest_filled_level_eV": -5.98}}, "energies_eV": [{"distance_Å": 0.2, "r²SCAN": 7180.5, "LDA": 7167.0, "PBE0": 7177.8, "ωB97M-V": 7181.5, "Hartree–Fock": 7184.7, "MP2": 7181.3, "CCSD(T)": 7181.2, "ZBL": 7123.0, "Kr–C": 7196.4, "Molière": 6958.3}, {"distance_Å": 0.25, "r²SCAN": 4543.8, "LDA": 4532.2, "PBE0": 4542.2, "ωB97M-V": 4544.9, "Hartree–Fock": 4551.2, "MP2": 4546.1, "CCSD(T)": 4546.1, "ZBL": 4441.6, "Kr–C": 4541.0, "Molière": 4463.3}, {"distance_Å": 0.3, "r²SCAN": 2978.9, "LDA": 2969.4, "PBE0": 2977.7, "ωB97M-V": 2979.9, "Hartree–Fock": 2985.9, "MP2": 2980.1, "CCSD(T)": 2980.5, "ZBL": 2928.0, "Kr–C": 3030.9, "Molière": 3054.4}, {"distance_Å": 0.35, "r²SCAN": 2021.8, "LDA": 2013.5, "PBE0": 2020.7, "ωB97M-V": 2022.5, "Hartree–Fock": 2027.9, "MP2": 2022.5, "CCSD(T)": 2022.8, "ZBL": 2011.1, "Kr–C": 2104.5, "Molière": 2188.4}, {"distance_Å": 0.4, "r²SCAN": 1416.7, "LDA": 1409.4, "PBE0": 1415.6, "ωB97M-V": 1417.2, "Hartree–Fock": 1421.1, "MP2": 1417.1, "CCSD(T)": 1417.2, "ZBL": 1426.4, "Kr–C": 1505.4, "Molière": 1620.9}, {"distance_Å": 0.45, "r²SCAN": 1024.5, "LDA": 1018.1, "PBE0": 1023.5, "ωB97M-V": 1024.9, "Hartree–Fock": 1028.1, "MP2": 1024.8, "CCSD(T)": 1024.8, "ZBL": 1038.3, "Kr–C": 1102.6, "Molière": 1230.3}, {"distance_Å": 0.5, "r²SCAN": 763.1, "LDA": 757.3, "PBE0": 762.3, "ωB97M-V": 763.6, "Hartree–Fock": 766.6, "MP2": 763.5, "CCSD(T)": 763.5, "ZBL": 772.1, "Kr–C": 823.4, "Molière": 951.1}, {"distance_Å": 0.6, "r²SCAN": 448.1, "LDA": 443.3, "PBE0": 447.8, "ωB97M-V": 448.7, "Hartree–Fock": 452.7, "MP2": 448.5, "CCSD(T)": 449.0, "ZBL": 449.2, "Kr–C": 481.3, "Molière": 591.2}, {"distance_Å": 0.7, "r²SCAN": 264.6, "LDA": 261.0, "PBE0": 264.4, "ωB97M-V": 265.1, "Hartree–Fock": 268.0, "MP2": 264.6, "CCSD(T)": 264.9, "ZBL": 275.2, "Kr–C": 295.6, "Molière": 380.7}, {"distance_Å": 0.8, "r²SCAN": 156.5, "LDA": 153.9, "PBE0": 156.5, "ωB97M-V": 156.9, "Hartree–Fock": 158.8, "MP2": 156.5, "CCSD(T)": 156.6, "ZBL": 175.2, "Kr–C": 188.6, "Molière": 251.1}, {"distance_Å": 0.9, "r²SCAN": 95.28, "LDA": 93.24, "PBE0": 95.39, "ωB97M-V": 95.64, "Hartree–Fock": 97.16, "MP2": 95.28, "CCSD(T)": 95.35, "ZBL": 114.9, "Kr–C": 124.0, "Molière": 168.5}, {"distance_Å": 1.0, "r²SCAN": 60.18, "LDA": 58.47, "PBE0": 60.33, "ωB97M-V": 60.49, "Hartree–Fock": 61.94, "MP2": 60.24, "CCSD(T)": 60.29, "ZBL": 77.17, "Kr–C": 83.42, "Molière": 114.6}, {"distance_Å": 1.1, "r²SCAN": 39.42, "LDA": 37.92, "PBE0": 39.57, "ωB97M-V": 39.66, "Hartree–Fock": 41.17, "MP2": 39.52, "CCSD(T)": 39.57, "ZBL": 52.87, "Kr–C": 57.17, "Molière": 78.7}, {"distance_Å": 1.2, "r²SCAN": 26.6, "LDA": 25.26, "PBE0": 26.75, "ωB97M-V": 26.8, "Hartree–Fock": 28.39, "MP2": 26.74, "CCSD(T)": 26.8, "ZBL": 36.85, "Kr–C": 39.75, "Molière": 54.51}, {"distance_Å": 1.3, "r²SCAN": 18.27, "LDA": 17.05, "PBE0": 18.4, "ωB97M-V": 18.42, "Hartree–Fock": 20.09, "MP2": 18.44, "CCSD(T)": 18.5, "ZBL": 26.08, "Kr–C": 27.96, "Molière": 38.03}, {"distance_Å": 1.4, "r²SCAN": 12.52, "LDA": 11.42, "PBE0": 12.63, "ωB97M-V": 12.62, "Hartree–Fock": 14.31, "MP2": 12.71, "CCSD(T)": 12.76, "ZBL": 18.72, "Kr–C": 19.85, "Molière": 26.68}, {"distance_Å": 1.5, "r²SCAN": 8.375, "LDA": 7.389, "PBE0": 8.467, "ωB97M-V": 8.421, "Hartree–Fock": 10.07, "MP2": 8.545, "CCSD(T)": 8.595, "ZBL": 13.61, "Kr–C": 14.2, "Molière": 18.82}, {"distance_Å": 1.6, "r²SCAN": 5.306, "LDA": 4.444, "PBE0": 5.396, "ωB97M-V": 5.328, "Hartree–Fock": 6.889, "MP2": 5.461, "CCSD(T)": 5.506, "ZBL": 10.01, "Kr–C": 10.23, "Molière": 13.33}, {"distance_Å": 1.8, "r²SCAN": 1.399, "LDA": 0.764, "PBE0": 1.513, "ωB97M-V": 1.425, "Hartree–Fock": 2.798, "MP2": 1.549, "CCSD(T)": 1.579, "ZBL": 5.597, "Kr–C": 5.379, "Molière": 6.77}, {"distance_Å": 2.0, "r²SCAN": -0.59, "LDA": -1.148, "PBE0": -0.503, "ωB97M-V": -0.587, "Hartree–Fock": 0.678, "MP2": -0.466, "CCSD(T)": -0.443, "ZBL": 3.249, "Kr–C": 2.872, "Molière": 3.48}, {"distance_Å": 2.2, "r²SCAN": -1.807, "LDA": -2.264, "PBE0": -1.725, "ωB97M-V": -1.805, "Hartree–Fock": -0.619, "MP2": -1.681, "CCSD(T)": -1.671, "ZBL": 1.947, "Kr–C": 1.551, "Molière": 1.807}], "closest_approach": {"about": "The turning point of a head-on collision with that energy in the centre-of-mass frame, by interpolating each method's energies.", "values": [{"energy_eV": 1, "distance_Å": {"r²SCAN": 1.831, "LDA": 1.782, "PBE0": 1.841, "ωB97M-V": 1.833, "Hartree–Fock": 1.963, "MP2": 1.844, "CCSD(T)": 1.846, "ZBL": 2.477, "Kr–C": 2.344, "Molière": 2.383}, "formulas'_errors_in_%_of_r²SCAN's_distance": {"ZBL": 35.2, "Kr–C": 28.0, "Molière": 30.1}, "of_the_methods_but_Hartree–Fock": {"spread_in_%_of_r²SCAN's_distance": 3.5, "against_ZBL": "all stop the atoms closer together"}}, {"energy_eV": 3, "distance_Å": {"r²SCAN": 1.701, "LDA": 1.664, "PBE0": 1.707, "ωB97M-V": 1.703, "Hartree–Fock": 1.786, "MP2": 1.71, "CCSD(T)": 1.712, "ZBL": 2.03, "Kr–C": 1.986, "Molière": 2.045}, "formulas'_errors_in_%_of_r²SCAN's_distance": {"ZBL": 19.3, "Kr–C": 16.7, "Molière": 20.2}, "of_the_methods_but_Hartree–Fock": {"spread_in_%_of_r²SCAN's_distance": 2.8, "against_ZBL": "all stop the atoms closer together"}}, {"energy_eV": 10, "distance_Å": {"r²SCAN": 1.457, "LDA": 1.432, "PBE0": 1.459, "ωB97M-V": 1.459, "Hartree–Fock": 1.502, "MP2": 1.461, "CCSD(T)": 1.463, "ZBL": 1.6, "Kr–C": 1.607, "Molière": 1.684}, "formulas'_errors_in_%_of_r²SCAN's_distance": {"ZBL": 9.8, "Kr–C": 10.3, "Molière": 15.6}, "of_the_methods_but_Hartree–Fock": {"spread_in_%_of_r²SCAN's_distance": 2.1, "against_ZBL": "all stop the atoms closer together"}}, {"energy_eV": 30, "distance_Å": {"r²SCAN": 1.169, "LDA": 1.157, "PBE0": 1.17, "ωB97M-V": 1.171, "Hartree–Fock": 1.185, "MP2": 1.17, "CCSD(T)": 1.17, "ZBL": 1.259, "Kr–C": 1.28, "Molière": 1.367}, "formulas'_errors_in_%_of_r²SCAN's_distance": {"ZBL": 7.7, "Kr–C": 9.5, "Molière": 16.9}, "of_the_methods_but_Hartree–Fock": {"spread_in_%_of_r²SCAN's_distance": 1.2, "against_ZBL": "all stop the atoms closer together"}}, {"energy_eV": 100, "distance_Å": {"r²SCAN": 0.89, "LDA": 0.886, "PBE0": 0.89, "ωB97M-V": 0.891, "Hartree–Fock": 0.894, "MP2": 0.89, "CCSD(T)": 0.89, "ZBL": 0.934, "Kr–C": 0.954, "Molière": 1.036}, "formulas'_errors_in_%_of_r²SCAN's_distance": {"ZBL": 5.0, "Kr–C": 7.2, "Molière": 16.4}, "of_the_methods_but_Hartree–Fock": {"spread_in_%_of_r²SCAN's_distance": 0.6, "against_ZBL": "all stop the atoms closer together"}}, {"energy_eV": 300, "distance_Å": {"r²SCAN": 0.676, "LDA": 0.674, "PBE0": 0.676, "ωB97M-V": 0.676, "Hartree–Fock": 0.678, "MP2": 0.676, "CCSD(T)": 0.676, "ZBL": 0.682, "Kr–C": 0.697, "Molière": 0.757}, "formulas'_errors_in_%_of_r²SCAN's_distance": {"ZBL": 0.8, "Kr–C": 3.1, "Molière": 11.9}, "of_the_methods_but_Hartree–Fock": {"spread_in_%_of_r²SCAN's_distance": 0.4, "against_ZBL": "all stop the atoms closer together"}}, {"energy_eV": 1000, "distance_Å": {"r²SCAN": 0.4539, "LDA": 0.4529, "PBE0": 0.4538, "ωB97M-V": 0.454, "Hartree–Fock": 0.4545, "MP2": 0.454, "CCSD(T)": 0.454, "ZBL": 0.4562, "Kr–C": 0.4664, "Molière": 0.49}, "formulas'_errors_in_%_of_r²SCAN's_distance": {"ZBL": 0.5, "Kr–C": 2.7, "Molière": 7.9}, "of_the_methods_but_Hartree–Fock": {"spread_in_%_of_r²SCAN's_distance": 0.2, "against_ZBL": "all stop the atoms closer together"}}, {"energy_eV": 3000, "distance_Å": {"r²SCAN": 0.2991, "LDA": 0.2987, "PBE0": 0.2991, "ωB97M-V": 0.2992, "Hartree–Fock": 0.2994, "MP2": 0.2992, "CCSD(T)": 0.2992, "ZBL": 0.2969, "Kr–C": 0.3013, "Molière": 0.3025}, "formulas'_errors_in_%_of_r²SCAN's_distance": {"ZBL": -0.7, "Kr–C": 0.7, "Molière": 1.1}, "of_the_methods_but_Hartree–Fock": {"spread_in_%_of_r²SCAN's_distance": 0.2, "against_ZBL": "all stop the atoms farther apart"}}]}, "momentum_transfer_cross_section": {"about": "The classical scattering integral of 1 − cos θ over the impact area, at that energy in the centre-of-mass frame, by our own quadrature. A calculated curve counts only where it's positive, so the pair's attraction is left out. The nuclear stopping is the energy that the moving atom loses to one at rest, integrated over the impact area, and so is that area times half its loss in a head-on collision. It's for the elements' mean masses, and leaves out electronic stopping.", "values": [{"energy_eV": 100, "area_Å²": {"r²SCAN": 2.96, "LDA": 2.92, "PBE0": 2.96, "ωB97M-V": 2.97, "Hartree–Fock": 2.99, "MP2": 2.96, "CCSD(T)": 2.96, "ZBL": 3.31, "Kr–C": 3.45, "Molière": 4.03}, "formulas'_errors_in_%_of_r²SCAN's_area": {"ZBL": 11.9, "Kr–C": 16.6, "Molière": 36.3}, "nuclear_stopping": {"Na on Se": {"energy_in_the_laboratory_eV": 129, "eV_Å²": {"r²SCAN": 133.0, "ZBL": 149.0}}, "Se on Na": {"energy_in_the_laboratory_eV": 444, "eV_Å²": {"r²SCAN": 459.0, "ZBL": 513.0}}}}, {"energy_eV": 300, "area_Å²": {"r²SCAN": 1.74, "LDA": 1.73, "PBE0": 1.74, "ωB97M-V": 1.75, "Hartree–Fock": 1.75, "MP2": 1.74, "CCSD(T)": 1.74, "ZBL": 1.83, "Kr–C": 1.91, "Molière": 2.27}, "formulas'_errors_in_%_of_r²SCAN's_area": {"ZBL": 5.0, "Kr–C": 9.7, "Molière": 30.2}, "nuclear_stopping": {"Na on Se": {"energy_in_the_laboratory_eV": 387, "eV_Å²": {"r²SCAN": 236.0, "ZBL": 248.0}}, "Se on Na": {"energy_in_the_laboratory_eV": 1331, "eV_Å²": {"r²SCAN": 810.0, "ZBL": 850.0}}}}, {"energy_eV": 1000, "area_Å²": {"r²SCAN": 0.858, "LDA": 0.854, "PBE0": 0.858, "ωB97M-V": 0.859, "Hartree–Fock": 0.862, "MP2": 0.859, "CCSD(T)": 0.859, "ZBL": 0.861, "Kr–C": 0.902, "Molière": 1.03}, "formulas'_errors_in_%_of_r²SCAN's_area": {"ZBL": 0.4, "Kr–C": 5.0, "Molière": 20.3}, "nuclear_stopping": {"Na on Se": {"energy_in_the_laboratory_eV": 1291, "eV_Å²": {"r²SCAN": 387.0, "ZBL": 388.0}}, "Se on Na": {"energy_in_the_laboratory_eV": 4435, "eV_Å²": {"r²SCAN": 1330.0, "ZBL": 1330.0}}}}, {"energy_eV": 3000, "area_Å²": {"r²SCAN": 0.389, "LDA": 0.388, "PBE0": 0.389, "ωB97M-V": 0.39, "Hartree–Fock": 0.39, "MP2": 0.39, "CCSD(T)": 0.39, "ZBL": 0.388, "Kr–C": 0.403, "Molière": 0.426}, "formulas'_errors_in_%_of_r²SCAN's_area": {"ZBL": -0.5, "Kr–C": 3.5, "Molière": 9.4}, "nuclear_stopping": {"Na on Se": {"energy_in_the_laboratory_eV": 3873, "eV_Å²": {"r²SCAN": 527.0, "ZBL": 524.0}}, "Se on Na": {"energy_in_the_laboratory_eV": 13305, "eV_Å²": {"r²SCAN": 1810.0, "ZBL": 1800.0}}}}]}, "electronic_states": {"about": "In r²SCAN. The screening is the energy as a share of the bare nuclei's repulsion. The spin is the excess of electrons with one spin over those with the other, or 2S. Where S² is well over S(S + 1), the determinant mixes several spin states, and its spin needn't be the true ground state's. Other methods' spins are given where their lowest configuration's differs. A dipole is positive if the second atom's end is. The next configuration's energy is over the lowest's, and is given only where one that was run lies within 1 eV. It has to differ in its numbers of σ, π, δ or φ electrons, or of doubly filled orbitals.", "values": [{"distance_Å": 0.2, "screening": 0.267, "electrons": "19 σ, 20 π, 6 δ", "spin": 3, "S²": 3.75, "highest_filled_level_eV": -4.48, "dipole_D": -0.05, "starts_tried": 15}, {"distance_Å": 0.25, "screening": 0.211, "electrons": "21 σ, 20 π, 4 δ", "spin": 1, "S²": 0.75, "highest_filled_level_eV": -3.65, "dipole_D": -0.8, "next_configuration_eV": 0.99, "starts_tried": 15}, {"distance_Å": 0.3, "screening": 0.166, "electrons": "21 σ, 20 π, 4 δ", "spin": 1, "S²": 0.75, "highest_filled_level_eV": -3.41, "dipole_D": -0.39, "starts_tried": 9}, {"distance_Å": 0.35, "screening": 0.131, "electrons": "21 σ, 20 π, 4 δ", "spin": 1, "S²": 0.75, "highest_filled_level_eV": -3.23, "dipole_D": 0.29, "starts_tried": 8}, {"distance_Å": 0.4, "screening": 0.105, "electrons": "21 σ, 20 π, 4 δ", "spin": 1, "S²": 0.76, "highest_filled_level_eV": -3.39, "dipole_D": 0.7, "starts_tried": 8}, {"distance_Å": 0.45, "screening": 0.0856, "electrons": "21 σ, 20 π, 4 δ", "spin": 1, "S²": 0.76, "highest_filled_level_eV": -3.99, "dipole_D": 0.75, "starts_tried": 5}, {"distance_Å": 0.5, "screening": 0.0708, "electrons": "21 σ, 20 π, 4 δ", "spin": 1, "S²": 0.75, "highest_filled_level_eV": -4.95, "dipole_D": 0.05, "starts_tried": 5}, {"distance_Å": 0.6, "screening": 0.0499, "electrons": "21 σ, 20 π, 4 δ", "spin": 1, "S²": 0.76, "highest_filled_level_eV": -5.35, "dipole_D": -0.7, "starts_tried": 5}, {"distance_Å": 0.7, "screening": 0.0344, "electrons": "21 σ, 20 π, 4 δ", "spin": 1, "S²": 0.76, "highest_filled_level_eV": -4.91, "dipole_D": -0.52, "starts_tried": 5}, {"distance_Å": 0.8, "screening": 0.0233, "electrons": "21 σ, 20 π, 4 δ", "spin": 1, "S²": 0.76, "highest_filled_level_eV": -4.81, "dipole_D": -0.87, "starts_tried": 5}, {"distance_Å": 0.9, "screening": 0.0159, "electrons": "21 σ, 20 π, 4 δ", "spin": 1, "S²": 0.76, "highest_filled_level_eV": -4.72, "dipole_D": -1.23, "starts_tried": 5}, {"distance_Å": 1.0, "screening": 0.0112, "electrons": "21 σ, 20 π, 4 δ", "spin": 1, "S²": 0.76, "highest_filled_level_eV": -4.61, "dipole_D": -1.52, "starts_tried": 6}, {"distance_Å": 1.1, "screening": 0.00805, "electrons": "21 σ, 20 π, 4 δ", "spin": 1, "S²": 0.76, "highest_filled_level_eV": -4.52, "dipole_D": -1.85, "starts_tried": 6}, {"distance_Å": 1.2, "screening": 0.00593, "electrons": "21 σ, 20 π, 4 δ", "spin": 1, "S²": 0.76, "highest_filled_level_eV": -4.48, "dipole_D": -2.35, "starts_tried": 6}, {"distance_Å": 1.3, "screening": 0.00441, "electrons": "21 σ, 20 π, 4 δ", "spin": 1, "S²": 0.76, "highest_filled_level_eV": -4.5, "dipole_D": -3.12, "starts_tried": 6}, {"distance_Å": 1.4, "screening": 0.00326, "electrons": "21 σ, 20 π, 4 δ", "spin": 1, "S²": 0.75, "highest_filled_level_eV": -4.61, "dipole_D": -4.07, "starts_tried": 6}, {"distance_Å": 1.5, "screening": 0.00233, "electrons": "21 σ, 20 π, 4 δ", "spin": 1, "S²": 0.75, "highest_filled_level_eV": -4.81, "dipole_D": -4.95, "starts_tried": 6}, {"distance_Å": 1.6, "screening": 0.00158, "electrons": "21 σ, 20 π, 4 δ", "spin": 1, "S²": 0.75, "highest_filled_level_eV": -5.12, "dipole_D": -5.54, "starts_tried": 6}, {"distance_Å": 1.8, "screening": 0.000467, "electrons": "21 σ, 20 π, 4 δ", "spin": 1, "S²": 0.75, "highest_filled_level_eV": -4.9, "dipole_D": -6.21, "next_configuration_eV": 0.59, "starts_tried": 7}, {"distance_Å": 2.0, "screening": -0.000219, "electrons": "21 σ, 20 π, 4 δ", "spin": 1, "S²": 0.76, "highest_filled_level_eV": -4.66, "dipole_D": -6.8, "next_configuration_eV": 0.03, "starts_tried": 10}, {"distance_Å": 2.2, "screening": -0.000738, "electrons": "22 σ, 19 π, 4 δ", "spin": 1, "S²": 0.76, "highest_filled_level_eV": -4.5, "dipole_D": -7.18, "next_configuration_eV": 0.3, "starts_tried": 10}]}, "convergence_with_the_basis": [{"distance_Å": 0.3, "r²SCAN_eV": {"double_zeta": 3009.1, "triple_zeta": 2978.9, "quadruple_zeta": 2976.7}, "triple_over_quadruple_in_%": 0.1}, {"distance_Å": 0.7, "r²SCAN_eV": {"double_zeta": 266.0, "triple_zeta": 264.6, "quadruple_zeta": 264.4}, "triple_over_quadruple_in_%": 0.1}, {"distance_Å": 1.2, "r²SCAN_eV": {"double_zeta": 26.76, "triple_zeta": 26.6, "quadruple_zeta": 26.57}, "triple_over_quadruple_in_%": 0.1}, {"distance_Å": 1.6, "r²SCAN_eV": {"double_zeta": 5.314, "triple_zeta": 5.306, "quadruple_zeta": 5.295}, "triple_over_quadruple_in_%": 0.2}], "against_VASP": {"about": "How close VASP's PAW files can come. These are other runs than those above: r²SCAN without spin and with Fermi smearing of 0.3 eV, for the pair and its atoms, so that both codes treat spin and occupations alike. The values are free energies. VASP had its PBE-made files, a cubic box of 11 Å and the stated cutoff. Its error is against PySCF with all electrons, and includes those of its frozen cores, its overlapping spheres, its cutoff and its box, and that of PySCF's basis. The box's reached 3.5% in tests with Cs, at 3 eV. VASP's error is given as a percentage only where the all-electron repulsion is over 3 eV. A null is a run that didn't converge or finish, as VASP's may not where its spheres overlap far.", "values": [{"distance_Å": 0.8, "all_electrons_eV": 156.4, "VASP_eV": {"Na and Se at 400 eV": 51.89, "Na_pv and Se at 400 eV": 100.2, "Na_sv_GW and Se_sv_GW at 900 eV": 244.7}, "error_in_%": {"Na and Se at 400 eV": -66.8, "Na_pv and Se at 400 eV": -36.0, "Na_sv_GW and Se_sv_GW at 900 eV": 56.4}}, {"distance_Å": 0.9, "all_electrons_eV": 95.16, "VASP_eV": {"Na and Se at 400 eV": 42.13, "Na_pv and Se at 400 eV": 63.82, "Na_sv_GW and Se_sv_GW at 900 eV": 135.4}, "error_in_%": {"Na and Se at 400 eV": -55.7, "Na_pv and Se at 400 eV": -32.9, "Na_sv_GW and Se_sv_GW at 900 eV": 42.3}}, {"distance_Å": 1.0, "all_electrons_eV": 60.06, "VASP_eV": {"Na and Se at 400 eV": 34.28, "Na_pv and Se at 400 eV": 42.87, "Na_sv_GW and Se_sv_GW at 900 eV": 77.97}, "error_in_%": {"Na and Se at 400 eV": -42.9, "Na_pv and Se at 400 eV": -28.6, "Na_sv_GW and Se_sv_GW at 900 eV": 29.8}}, {"distance_Å": 1.1, "all_electrons_eV": 39.28, "VASP_eV": {"Na and Se at 400 eV": 27.53, "Na_pv and Se at 400 eV": 30.51, "Na_sv_GW and Se_sv_GW at 900 eV": 47.28}, "error_in_%": {"Na and Se at 400 eV": -29.9, "Na_pv and Se at 400 eV": -22.3, "Na_sv_GW and Se_sv_GW at 900 eV": 20.4}}, {"distance_Å": 1.2, "all_electrons_eV": 26.45, "VASP_eV": {"Na and Se at 400 eV": 21.59, "Na_pv and Se at 400 eV": 22.53, "Na_sv_GW and Se_sv_GW at 900 eV": 30.21}, "error_in_%": {"Na and Se at 400 eV": -18.4, "Na_pv and Se at 400 eV": -14.8, "Na_sv_GW and Se_sv_GW at 900 eV": 14.2}}, {"distance_Å": 1.3, "all_electrons_eV": 18.12, "VASP_eV": {"Na and Se at 400 eV": 16.37, "Na_pv and Se at 400 eV": 16.7, "Na_sv_GW and Se_sv_GW at 900 eV": 19.97}, "error_in_%": {"Na and Se at 400 eV": -9.6, "Na_pv and Se at 400 eV": -7.8, "Na_sv_GW and Se_sv_GW at 900 eV": 10.2}}, {"distance_Å": 1.4, "all_electrons_eV": 12.39, "VASP_eV": {"Na and Se at 400 eV": 11.9, "Na_pv and Se at 400 eV": 12.05, "Na_sv_GW and Se_sv_GW at 900 eV": 13.3}, "error_in_%": {"Na and Se at 400 eV": -4.0, "Na_pv and Se at 400 eV": -2.7, "Na_sv_GW and Se_sv_GW at 900 eV": 7.4}}, {"distance_Å": 1.5, "all_electrons_eV": 8.267, "VASP_eV": {"Na and Se at 400 eV": 8.193, "Na_pv and Se at 400 eV": 8.274, "Na_sv_GW and Se_sv_GW at 900 eV": 8.725}, "error_in_%": {"Na and Se at 400 eV": -0.9, "Na_pv and Se at 400 eV": 0.1, "Na_sv_GW and Se_sv_GW at 900 eV": 5.5}}, {"distance_Å": 1.6, "all_electrons_eV": 5.218, "VASP_eV": {"Na and Se at 400 eV": 5.249, "Na_pv and Se at 400 eV": 5.274, "Na_sv_GW and Se_sv_GW at 900 eV": 5.492}, "error_in_%": {"Na and Se at 400 eV": 0.6, "Na_pv and Se at 400 eV": 1.1, "Na_sv_GW and Se_sv_GW at 900 eV": 5.2}}, {"distance_Å": 1.8, "all_electrons_eV": 1.194, "VASP_eV": {"Na and Se at 400 eV": 1.212, "Na_pv and Se at 400 eV": 1.226, "Na_sv_GW and Se_sv_GW at 900 eV": 1.379}}, {"distance_Å": 2.0, "all_electrons_eV": -1.065, "VASP_eV": {"Na and Se at 400 eV": -1.071, "Na_pv and Se at 400 eV": -1.032, "Na_sv_GW and Se_sv_GW at 900 eV": -0.919}}]}, "run_times": ["a free atom's levels in PySCF, in r²SCAN and then Hartree–Fock, to choose its frozen core, 2 runs (1 atoms): 3 to 7 s each on 16 vCPUs (AMD EPYC).", "all-electron runs of a free atom in PySCF: a search of its configurations in r²SCAN, and then LDA, PBE0, ωB97M-V, Hartree–Fock, MP2 and CCSD(T), 2 runs (1 atoms): 14 to 38 s each on 16 vCPUs (AMD EPYC, Intel Xeon).", "all-electron runs of the pair at each distance in PySCF: a search of its configurations in r²SCAN, and then LDA, PBE0, ωB97M-V, Hartree–Fock, MP2 and CCSD(T) (2 atoms): 1,689 s on 32 vCPUs (AMD EPYC).", "a search of the pair's configurations, in all-electron Hartree–Fock in PySCF (2 atoms): 145 s on 16 vCPUs (AMD EPYC).", "all-electron r²SCAN single points without spin in PySCF, of the pair and its atoms (2 atoms): 58 s on 16 vCPUs (AMD EPYC)."]}